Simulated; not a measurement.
{"formula": "HfTiCAs", "space_group": "P6_3mc", "property": "electric field gradients and quadrupole couplings", "method": {"name": "r²SCAN", "program": "dft", "known_error": "In our tests on 74 crystals, 83 quadrupole couplings of various elements lay typically 10% from the measured ones, and within 25% four times in five, though small ones can be far off."}, "notes": ["The gradients are for atoms at rest. Vzz is the tensor's principal value of largest size. A coupling is the size of eQVzz/h, for the isotope's tabulated quadrupole moment Q (Stone, IAEA, INDC(NDS)-0833, 2021).", "Spin–orbit coupling is left out, which can move the gradients at and beside Hf. In our tests it moved some heavy elements' by next to nothing, and Bi's in Bi₂Se₃ by over half."], "caution": "Some of these results are doubtful; see the notes after them.", "structure": {"cell": {"a": 3.346, "c": 12.043}, "sites": [["Hf", "2b", "1/3", "2/3", 0], ["Ti", "2b", "1/3", "2/3", 0.3031], ["C", "2a", 0, 0, 0.3978], ["As", "2b", "1/3", "2/3", 0.6593]], "relaxed_in": "r²SCAN", "starting_structure": "a calculated one from the Open Quantum Materials Database"}, "values": {"sites": {"Hf": {"Vzz_1e21_V_per_m2": 0.83, "asymmetry": 0.0, "isotope": "177Hf", "quadrupole_coupling_size_MHz": 67.8, "highest_NQR_line_MHz": 14.5}, "Ti": {"Vzz_1e21_V_per_m2": -0.91, "asymmetry": 0.0, "isotope": "49Ti", "quadrupole_coupling_size_MHz": 5.46, "highest_NQR_line_MHz": 1.17}, "C": {"Vzz_1e21_V_per_m2": 0.19, "asymmetry": 0.0}, "As": {"Vzz_1e21_V_per_m2": -5.0, "asymmetry": 0.0, "Vzz_axis": "along c", "isotope": "75As", "quadrupole_coupling_size_MHz": 37.6, "highest_NQR_line_MHz": 18.8}}}, "ground_state": {"method": "r²SCAN", "program": "dft", "energy_above_hull_meV_per_atom": 44, "magnetic_order": "none"}, "notes_on_the_results": {"notes": ["By Löwdin's projections, As's p orbital along the axis of Vzz holds 1.34 electrons, and the two across it 1.25 each on average. These counts move charge from anions to cations, so they compare only between sites with like neighbours, and to about 0.03 electron. In our tests an imbalance of under 0.2 electron followed the gradient poorly.", "At Hf, Ti and C, a coarser mesh of k-points may change the gradient by up to a quarter, or by 0.04 × 10²¹ V/m² where it is small."]}, "run_times": {"this_property": ["r²SCAN single point with electric field gradients (8 atoms, 4,032 k-points): 21 s on 16 vCPUs (AMD EPYC).", "r²SCAN single point with electric field gradients (8 atoms, 2,166 k-points): 49 s on 4 vCPUs (AMD EPYC).", "r²SCAN single point (8 atoms, 900 k-points): 34 s on 4 vCPUs (AMD EPYC).", "Together these used 11 vCPU-minutes."]}}